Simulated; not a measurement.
{"formula": "Ga5Al", "space_group": "P2_1/m", "property": "plasma frequency and Fermi velocity", "method": {"name": "r²SCAN", "program": "The DFT code and BoltzTraP2 26.3.1", "known_error": "In our tests on 28 metals, its plasma frequencies missed the measured ones by 13% in the median and were mostly too high, most of all in the magnets Fe and FeSn, at 1.7 and 2.6 times the measured."}, "notes": ["BoltzTraP2 interpolated the bands from 5488 irreducible k-points. The sums over the Fermi surface are at 300 K, without spin–orbit coupling. The plasma frequency is Drude's, unscreened. All electrons are taken to have one mean free path λ, which isn't calculated. Correlations that make electrons heavier are left out."], "caution": "The crystal's structure or ground state is in some doubt; see the notes after the results.", "structure": {"cell": {"a": 4.206, "b": 9.842, "c": 5.51, "beta": 109.13}, "sites": [["Ga", "2e", 0.2332, 0.25, 0.4332], ["Ga", "4f", 0.23, 0.5823, 0.4337], ["Ga", "4f", 0.2334, 0.5847, 0.934], ["Al", "2e", 0.2224, 0.25, 0.9306]], "relaxed_in": "r²SCAN", "starting_structure": "a calculated one from the Alexandria database"}, "values": {"plasma_frequency_eV": 9.0, "rms_fermi_velocity_1e5_m_per_s": 13.4, "resistivity_times_mean_free_path_1e-16_ohm_m2": 8.61, "lowest_plasma_frequency_eV": 8.3, "highest_plasma_frequency_eV": 10.15, "resistivity_times_mean_free_path_along_best_axis_1e-16_ohm_m2": 7.07, "resistivity_times_mean_free_path_along_worst_axis_1e-16_ohm_m2": 9.91}, "ground_state": {"method": "r²SCAN", "program": "dft", "energy_above_hull_meV_per_atom": 89, "magnetic_order": "none"}, "notes_on_the_results": {"notes": ["The plasma frequency is 10.15 eV along b, 8.42 along a and 8.30 normal to the ab plane, with a root mean square of 9.00. On their own k-mesh, these sums have 0.31 states per eV and atom at the Fermi level.", "The resistivity times λ is 7.07 × 10⁻¹⁶ Ω m² along b, 9.42 along c and 9.91 normal to the bc plane, with a harmonic mean of 8.61.", "The remaining notes are on the crystal's structure and ground state.", "The crystal's relaxation moved far from the starting structure."]}, "run_times": {"this_property": ["r²SCAN single point with band energies, 12 runs (12 atoms, 210 k-points): from 12 s (bands at 110 k-points) to 60 s (bands at 1,829 k-points) on 16 vCPUs (AMD EPYC), summing to 5.7 min.", "BoltzTraP2, band interpolation and Boltzmann transport, 4 runs (12 atoms): from 20 s (8 bands, 110 irreducible k-points) to 35 s (10 bands, 2,050 irreducible k-points) on 4 vCPUs, summing to 1.7 min.", "BoltzTraP2, band interpolation and Boltzmann transport (12 atoms, 10 bands, 5,488 irreducible k-points): 98 s on 32 vCPUs (AMD EPYC).", "Together these used 2.5 vCPU-hours."]}}